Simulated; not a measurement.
{"formula": "LuCoC2", "space_group": "Amm2", "property": "cell", "units": {"volume": "Å³ per atom", "a": "Å", "b": "Å", "c": "Å"}, "notes": ["A calculated cell leaves out zero-point and thermal expansion, unless its method names them.", "The starting structure is a calculated one from the Materials Project, with 4 atoms in the primitive cell.", "Each ground state has the lowest of a few collinear magnetic orders, which needn't be the real crystal's.", "A method without structure_from relaxed the crystal itself. Its time sums all of its runs on this crystal, with any search of magnetic orders. A method with structure_from starts from that ground state, whose runs its time leaves out, and so does one with relaxed_again_from, which then relaxes the crystal by its own method. Runs on elements and free atoms, which many crystals share, are mostly left out too. Machines differ, so like runs' times can differ severalfold. K-points are counted before symmetry."], "calculated": {"the local density approximation": [{"method": "LDA", "program": "our DFT code", "values": {"volume": 10.74, "a": 3.355, "b": 4.412, "c": 5.807}, "magnetic_order": "none", "vCPU_hours": 0.21, "longest_run": "Our DFT code, LDA single point (8 atoms, 384 k-points, spin-polarised, light settings): 24 s on 4 vCPUs (Intel Xeon)"}], "GGAs": [{"method": "AM05", "program": "VASP 6.6.1", "values": {"volume": 11.06, "a": 3.4, "b": 4.443, "c": 5.856}, "magnetic_order": "none"}, {"method": "BLYP", "program": "our DFT code", "values": {"volume": 11.97, "a": 3.523, "b": 4.506, "c": 6.034}, "magnetic_order": "none", "vCPU_hours": 0.19, "longest_run": "Our DFT code, BLYP relaxation (4 atoms, 4,500 k-points, 5 steps): 16 s on 16 vCPUs (AMD EPYC)"}, {"method": "PBE", "program": "our DFT code", "values": {"volume": 11.47, "a": 3.454, "b": 4.476, "c": 5.937}, "magnetic_order": "none", "vCPU_hours": 0.35, "longest_run": "Our DFT code, PBE relaxation (4 atoms, 4,500 k-points, 5 steps): 47 s on 16 vCPUs (Intel Xeon)"}, {"method": "PBEsol", "program": "our DFT code", "values": {"volume": 11.05, "a": 3.395, "b": 4.443, "c": 5.86}, "magnetic_order": "none", "vCPU_hours": 0.19, "longest_run": "Our DFT code, PBEsol relaxation (4 atoms, 4,950 k-points, 5 steps): 14 s on 16 vCPUs (Intel Xeon)"}, {"method": "revPBE", "program": "our DFT code", "values": {"volume": 11.68, "a": 3.483, "b": 4.494, "c": 5.97}, "magnetic_order": "none", "vCPU_hours": 0.19, "longest_run": "Our DFT code, revPBE relaxation (4 atoms, 4,500 k-points, 5 steps): 16 s on 16 vCPUs (Intel Xeon)"}, {"method": "RPBE", "program": "our DFT code", "values": {"volume": 11.76, "a": 3.493, "b": 4.501, "c": 5.983}, "magnetic_order": "none", "vCPU_hours": 0.21, "longest_run": "Our DFT code, RPBE relaxation (4 atoms, 4,500 k-points, 5 steps): 22 s on 16 vCPUs (AMD EPYC)"}], "GGAs with dispersion forces": [{"method": "BEEF-vdW", "program": "VASP 6.6.1", "values": {"volume": 11.58, "a": 3.45, "b": 4.484, "c": 5.987}, "magnetic_order": "none"}, {"method": "optB86b-vdW", "program": "VASP 6.6.1", "values": {"volume": 11.26, "a": 3.41, "b": 4.46, "c": 5.921}, "magnetic_order": "none"}, {"method": "optB88-vdW", "program": "VASP 6.6.1", "values": {"volume": 11.43, "a": 3.435, "b": 4.47, "c": 5.958}, "magnetic_order": "none"}, {"method": "PBE+D3", "program": "our DFT code", "values": {"volume": 11.17, "a": 3.398, "b": 4.454, "c": 5.905}, "magnetic_order": "none", "vCPU_hours": 0.25, "longest_run": "Our DFT code, PBE+D3 relaxation (4 atoms, 4,500 k-points, 5 steps): 26 s on 16 vCPUs (AMD EPYC)"}, {"method": "rev-vdW-DF2", "program": "VASP 6.6.1", "values": {"volume": 11.29, "a": 3.416, "b": 4.461, "c": 5.924}, "magnetic_order": "none"}, {"method": "revPBE+D3", "program": "our DFT code", "values": {"volume": 11.09, "a": 3.374, "b": 4.452, "c": 5.906}, "magnetic_order": "none", "vCPU_hours": 0.17, "longest_run": "Our DFT code, revPBE+D3 single point with band energies (4 atoms, 972 k-points, bands at 726 k-points): 15 s on 4 vCPUs (AMD EPYC)"}, {"method": "rVV10", "program": "VASP 6.6.1", "values": {"volume": 11.68, "a": 3.466, "b": 4.492, "c": 6.003}, "magnetic_order": "none"}, {"method": "vdW-DF-cx", "program": "VASP 6.6.1", "values": {"volume": 11.13, "a": 3.393, "b": 4.452, "c": 5.897}, "magnetic_order": "none"}, {"method": "vdW-DF2", "program": "VASP 6.6.1", "values": {"volume": 12.25, "a": 3.535, "b": 4.529, "c": 6.121}, "magnetic_order": "none"}, {"method": "vdW-DF3-opt2", "program": "VASP 6.6.1", "values": {"volume": 11.24, "a": 3.411, "b": 4.457, "c": 5.917}, "magnetic_order": "none"}], "meta-GGAs": [{"method": "LAK", "program": "VASP 6.6.1", "values": {"volume": 11.64, "a": 3.4, "b": 4.498, "c": 6.087}, "magnetic_order": "antiferromagnetic"}, {"method": "OFR2", "program": "VASP 6.6.1", "values": {"volume": 11.21, "a": 3.419, "b": 4.445, "c": 5.898}, "magnetic_order": "none"}, {"method": "r²SCAN", "program": "our DFT code", "values": {"volume": 11.27, "a": 3.435, "b": 4.442, "c": 5.911}, "magnetic_order": "none", "vCPU_hours": 0.24, "longest_run": "Our DFT code, r²SCAN single point with band energies (4 atoms, 972 k-points, bands at 726 k-points): 23 s on 4 vCPUs (AMD EPYC)"}, {"method": "r²SCAN", "program": "VASP 6.6.1", "values": {"volume": 11.32, "a": 3.446, "b": 4.444, "c": 5.915}, "magnetic_order": "none"}, {"method": "r²SCAN+D3", "program": "our DFT code", "values": {"volume": 11.14, "a": 3.411, "b": 4.432, "c": 5.895}, "magnetic_order": "none", "vCPU_hours": 0.23, "longest_run": "Our DFT code, r²SCAN+D3 relaxation (4 atoms, 4,500 k-points, 5 steps): 19 s on 16 vCPUs (AMD EPYC)"}, {"method": "r²SCAN+D4", "program": "our DFT code", "values": {"volume": 11.19, "a": 3.419, "b": 4.436, "c": 5.9}, "magnetic_order": "none", "vCPU_hours": 0.21, "longest_run": "Our DFT code, r²SCAN+D4 single point with band energies (4 atoms, 972 k-points, bands at 726 k-points): 16 s on 4 vCPUs (AMD EPYC)"}, {"method": "r²SCAN+rVV10", "program": "our DFT code", "values": {"volume": 11.17, "a": 3.413, "b": 4.436, "c": 5.9}, "magnetic_order": "none", "vCPU_hours": 0.3, "longest_run": "Our DFT code, r²SCAN+rVV10 relaxation (4 atoms, 4,500 k-points, 5 steps): 21 s on 16 vCPUs (AMD EPYC)"}], "hybrid functionals": [{"method": "B3LYP", "program": "our DFT code", "values": {"volume": 11.68, "a": 3.471, "b": 4.448, "c": 6.055}, "magnetic_order": "none", "vCPU_hours": 5.5, "longest_run": "Our DFT code, B3LYP single point (4 atoms, 9×9×9 k-mesh, spin-polarised): 8.4 min on 16 vCPUs (Intel Xeon)"}, {"method": "HSE06", "program": "our DFT code", "values": {"volume": 11.28, "a": 3.418, "b": 4.417, "c": 5.975}, "magnetic_order": "none", "vCPU_hours": 14, "longest_run": "Our DFT code, HSE06 relaxation (4 atoms, 9×9×9 k-mesh, spin-polarised, 7 steps): 18 min on 16 vCPUs (AMD EPYC)"}, {"method": "HSE06+D3", "program": "our DFT code", "values": {"volume": 10.92, "a": 3.354, "b": 4.393, "c": 5.927}, "magnetic_order": "none", "vCPU_hours": 4.0, "longest_run": "Our DFT code, HSE06+D3 relaxation (4 atoms, 9×9×9 k-mesh, 7 steps): 6.2 min on 16 vCPUs (Intel Xeon)"}, {"method": "HSEsol", "program": "our DFT code", "values": {"volume": 11.0, "a": 3.382, "b": 4.397, "c": 5.916}, "magnetic_order": "none", "vCPU_hours": 16, "longest_run": "Our DFT code, HSEsol relaxation (4 atoms, 9×9×9 k-mesh, spin-polarised, 7 steps): 24 min on 16 vCPUs (AMD EPYC)"}, {"method": "PBE0", "program": "our DFT code", "values": {"volume": 11.29, "a": 3.418, "b": 4.417, "c": 5.982}, "magnetic_order": "none", "vCPU_hours": 4.5, "longest_run": "Our DFT code, PBE0 relaxation (4 atoms, 9×9×9 k-mesh, 7 steps): 5.9 min on 16 vCPUs (AMD EPYC)"}, {"method": "r²SCAN0", "program": "our DFT code", "values": {"volume": 11.48, "a": 3.453, "b": 4.413, "c": 6.026}, "magnetic_order": "ferromagnetic", "vCPU_hours": 20, "longest_run": "Our DFT code, r²SCAN0 relaxation (4 atoms, 9×9×9 k-mesh, spin-polarised, 6 steps): 34 min on 16 vCPUs (Intel Xeon)"}, {"method": "r²SCANh", "program": "our DFT code", "values": {"volume": 11.23, "a": 3.423, "b": 4.426, "c": 5.929}, "magnetic_order": "none", "vCPU_hours": 14, "longest_run": "Our DFT code, r²SCANh relaxation (4 atoms, 9×9×9 k-mesh, spin-polarised, 9 steps): 19 min on 16 vCPUs (AMD EPYC)"}]}, "without_a_value": [{"methods": ["PBE+U in our DFT code"], "why": "Our set-up doesn't run it: PBE+U's Hubbard U and elements' energies were fitted to oxides, and don't hold in an alloy."}, {"methods": ["SCAN in VASP"], "why": "Our set-up doesn't run it."}, {"methods": ["revTPSS in VASP"], "why": "Our set-up doesn't run it."}, {"methods": ["MS2 in VASP"], "why": "It gave no result. The electrons settled in another state when the bands were calculated."}]}